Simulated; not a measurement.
{"material": "amorphous SiO₂/largely crystalline HfO₂ with an oxide layer of 50% Cs and 50% Sc", "family": "dipole layers between amorphous silica and largely crystalline hafnia", "design": {"dopant": "Cs", "codopant": "Sc", "share": 50}, "added_cations_1e14_per_cm2": {"Cs": 3.63, "Sc": 3.63}, "method": "Learned potentials made this structure. NEP89 quenched the two films, and PET-MAD relaxed them, and then, with every mass set to 25 u, melted the middle of the stack at 5000 K, held it at 3200 K for 4.5 ps, cooled it to 1400 K in 9 ps and then to 100 K, and relaxed it. r²SCAN at 500 eV (PAW, Γ point, dipole correction) then relaxed it for up to 12 steps, towards 0.12 eV/Å. Atoms tagged 0 stayed where the potentials put them, and those tagged 2 moved as one body. The undoped stacks' and crystalline oxides' values were calculated beforehand in the DFT code, with the same PAW files. A threshold shift is the vacuum step of a blank, which is the same stack with a layer of HfO₂, less this stack's.", "check_against_measurements": "This method missed its check: for six elements, differences between mean shifts were 0.32 V off, where 0.25 was allowed and predicting no change gives 0.44. That supports a large change's direction, and not its size. The other quantities are unchecked. No measured shift was compared for Cs. Measured with Sc alone, in other stacks: −0.05 V for a whole film of its oxide, with fixed charge taken out (Adachi et al., ECS Transactions 11(4), 157, 2007).", "limits": "There is no silicon channel, gate metal or fixed charge, and the layer was put at the interface by hand. The potentials have no explicit long-range electrostatics. PET-MAD's energies favour large dipoles more than r²SCAN's do, so it probably exaggerates differences between layers. The slab's free faces can set its gap. The melt's height is fixed by an assumed volume for each oxide, which the added thickness mostly repeats.", "note": "This is one small glass. Its step scatters from glass to glass by 0.6 to 1.2 V, depending on the layer, so only the mean of many is a prediction. A state's shares are as the DFT code divides it among the atoms, and another division would give other shares.", "zero_of_the_shifts": "The blank only adds HfO₂ to HfO₂, which should shift nothing, yet its vacuum step lies 0.26 ± 0.05 V from that of the stack with no layer, for an unknown cause. So the zero of these shifts is unsure by about that much, and those from the blank were mostly more negative than the measured ones.", "threshold_shift_of_all_cells_V": {"mean": -1.004, "standard_error": 0.094, "cells": 127, "mean_from_the_stack_with_no_layer": -0.738}, "r2SCAN": {"vacuum_step_hafnia_less_silica_eV": -2.087, "slab_gap_eV": 2.384, "highest_filled_state_shares": {"O": 0.94, "Si": 0.05, "Hf": 0.0, "Cs": 0.01, "Sc": 0.0}, "lowest_empty_state_shares": {"O": 0.44, "Si": 0.0, "Hf": 0.56, "Cs": 0.0, "Sc": 0.0}, "threshold_shift_V": 0.722, "largest_force_left_eV_per_angstrom": 0.083, "dopants": {"Cs": {"effective_coordination_number": 5.87, "oxygen_bond_angstrom": 3.079, "share_of_its_oxygens_on_Si": 0.91, "share_of_its_oxygens_on_Hf": 0.04}, "Sc": {"effective_coordination_number": 4.32, "oxygen_bond_angstrom": 2.062, "share_of_its_oxygens_on_Si": 0.56, "share_of_its_oxygens_on_Hf": 0.56}}, "Si_O_Si_bridges": 42, "oxygens_on_one_Si": 13, "O_O_bonds": 0}, "structure_from_the_learned_potentials": {"cell_angstrom": [10.5, 10.5, 30.0], "elements": "O O O O O Si Si O Si Si Si Si O O O O O O Si O O O Si O Si Si O Si Si O O O O O O Si O O O O Si O O O O Si Si Si O O O Si Si Si O O O O O O O Si O O O Si O O Si Si O O Hf O O O Hf Hf O O O O Hf O O Hf O O Hf O Hf O O O Hf O O O O O Hf Hf O O O O O O O Hf O O O O O O O Hf Hf Hf Hf O O O O O Hf O O Hf Hf O O Hf Hf O O Hf Hf O Hf Hf O O O Cs Sc O Sc O Cs O Cs O O Sc O Sc O Cs", "tags": "0001110111010010110000111011001110100011000101001010110000100111100011111221121121211121112222111222211222222112111211222111222222121121121112211111111111111111", "positions_angstrom": [[0.65, 7.372, 8.859], [7.923, 1.244, 9.087], [8.606, 9.774, 6.074], [1.08, 4.9, 14.074], [2.099, 8.68, 13.077], [8.198, 6.193, 10.054], [7.054, 9.508, 6.517], [7.042, 6.095, 11.2], [8.162, 3.104, 9.623], [6.191, 4.715, 11.304], [3.577, 5.791, 7.449], [4.954, 5.006, 17.739], [9.646, 9.429, 8.382], [1.666, 3.479, 5.522], [9.011, 7.588, 10.322], [0.365, 2.667, 7.621], [10.3, 4.203, 12.104], [2.879, 7.252, 10.842], [6.63, 6.561, 7.252], [2.725, 1.775, 7.144], [2.504, 6.864, 6.85], [7.392, 6.573, 8.697], [5.362, 2.276, 17.414], [3.871, 6.139, 17.536], [7.09, 5.076, 14.154], [6.426, 0.661, 8.825], [5.459, 0.37, 10.076], [10.145, 2.584, 11.928], [10.016, 9.482, 6.814], [9.395, 3.806, 5.75], [9.141, 2.382, 10.728], [8.899, 4.771, 9.977], [3.409, 2.149, 10.441], [0.58, 0.2, 6.631], [9.711, 2.238, 13.448], [1.262, 1.297, 7.634], [8.175, 3.65, 8.063], [7.003, 2.709, 5.823], [6.682, 3.494, 10.35], [4.675, 5.155, 10.9], [0.353, 3.848, 6.474], [1.536, 0.612, 9.062], [5.041, 6.431, 7.541], [0.994, 1.726, 11.527], [3.737, 4.37, 6.704], [1.647, 8.0, 11.753], [5.783, 1.675, 6.133], [3.136, 2.977, 6.139], [6.156, 6.271, 14.719], [4.432, 2.27, 5.406], [9.811, 3.302, 16.397], [7.929, 3.869, 6.476], [3.184, 5.667, 10.517], [2.11, 1.128, 10.528], [6.676, 9.743, 8.09], [6.801, 7.912, 6.347], [5.627, 1.62, 7.767], [6.175, 0.134, 5.691], [4.953, 1.183, 12.604], [0.434, 5.36, 7.091], [0.163, 8.031, 6.397], [10.178, 8.432, 9.607], [0.676, 8.986, 10.771], [6.379, 4.311, 12.901], [3.067, 10.413, 11.079], [0.928, 6.899, 7.303], [2.892, 5.455, 8.881], [7.207, 5.324, 6.366], [4.406, 0.979, 11.174], [0.987, 5.236, 12.491], [2.251, 4.806, 11.535], [0.621, 6.744, 12.089], [8.212, 4.085, 17.457], [1.555, 0.054, 22.582], [10.3, 8.159, 24.592], [6.684, 10.175, 19.901], [7.221, 6.764, 19.125], [3.302, 1.47, 23.065], [6.915, 8.585, 16.537], [1.363, 3.147, 18.581], [6.804, 0.1, 24.536], [0.152, 3.913, 20.914], [10.3, 6.719, 23.068], [9.431, 0.374, 18.302], [6.815, 2.451, 20.96], [8.671, 3.51, 20.7], [5.051, 7.833, 22.778], [7.877, 4.978, 19.694], [1.735, 9.868, 20.549], [6.891, 2.582, 17.69], [5.052, 9.307, 24.167], [8.563, 5.305, 22.582], [3.302, 0.101, 24.538], [8.549, 7.831, 22.78], [1.513, 2.426, 20.389], [3.595, 9.155, 20.383], [1.525, 1.021, 16.46], [6.798, 8.159, 24.594], [5.051, 2.585, 22.774], [6.803, 5.35, 24.537], [5.052, 4.056, 24.165], [1.615, 5.362, 20.449], [4.507, 1.9, 18.796], [10.305, 5.35, 24.542], [3.302, 5.352, 24.54], [3.303, 8.161, 24.592], [8.563, 0.053, 22.582], [1.554, 5.304, 22.582], [10.304, 0.099, 24.54], [10.359, 7.52, 19.127], [8.59, 5.774, 14.074], [8.552, 2.582, 22.78], [3.125, 6.687, 20.772], [10.178, 1.358, 20.947], [2.967, 3.857, 20.705], [1.551, 7.832, 22.781], [6.474, 5.637, 17.438], [3.246, 7.557, 18.796], [3.3, 6.721, 23.067], [6.799, 6.72, 23.068], [1.552, 9.306, 24.167], [6.695, 7.243, 21.034], [8.462, 8.344, 19.194], [5.014, 0.895, 16.638], [5.057, 0.058, 22.581], [10.304, 2.909, 24.589], [8.552, 9.305, 24.167], [6.8, 2.911, 24.591], [1.555, 2.582, 22.778], [1.554, 4.055, 24.167], [8.812, 10.312, 20.025], [3.304, 2.91, 24.591], [10.355, 9.157, 20.6], [4.829, 2.973, 20.478], [6.801, 1.472, 23.066], [1.431, 6.23, 18.675], [7.538, 4.092, 15.421], [8.555, 4.056, 24.166], [5.504, 8.908, 20.856], [9.15, 2.936, 18.869], [0.142, 1.901, 17.61], [10.303, 1.469, 23.065], [5.053, 5.306, 22.581], [3.254, 1.401, 21.04], [4.683, 3.662, 16.833], [4.737, 9.015, 13.893], [7.558, 6.873, 15.956], [10.453, 6.585, 20.849], [9.785, 4.025, 14.423], [3.803, 9.204, 17.538], [10.347, 9.92, 14.146], [5.444, 7.929, 19.001], [3.668, 9.116, 8.452], [1.514, 8.668, 18.835], [5.151, 4.537, 19.291], [5.803, 9.601, 17.685], [8.891, 6.291, 17.648], [3.018, 0.532, 17.554], [1.63, 0.73, 19.152], [3.617, 3.199, 14.036]]}, "structure_after_r2SCAN": {"cell_angstrom": [10.5, 10.5, 30.0], "elements": "O O O O O Si Si O Si Si Si Si O O O O O O Si O O O Si O Si Si O Si Si O O O O O O Si O O O O Si O O O O Si Si Si O O O Si Si Si O O O O O O O Si O O O Si O O Si Si O O Hf O O O Hf Hf O O O O Hf O O Hf O O Hf O Hf O O O Hf O O O O O Hf Hf O O O O O O O Hf O O O O O O O Hf Hf Hf Hf O O O O O Hf O O Hf Hf O O Hf Hf O O Hf Hf O Hf Hf O O O Cs Sc O Sc O Cs O Cs O O Sc O Sc O Cs", "tags": "0001110111010010110000111011001110100011000101001010110000100111100011111221121121211121112222111222211222222112111211222111222222121121121112211111111111111111", "positions_angstrom": [[0.65, 7.372, 8.859], [7.923, 1.244, 9.087], [8.606, 9.774, 6.074], [1.061, 4.921, 14.065], [2.093, 8.664, 13.066], [8.188, 6.174, 10.051], [7.054, 9.508, 6.517], [7.02, 6.057, 11.194], [8.154, 3.07, 9.598], [6.174, 4.665, 11.24], [3.577, 5.791, 7.449], [4.969, 4.712, 17.511], [9.646, 9.429, 8.382], [1.666, 3.479, 5.522], [9.002, 7.569, 10.32], [0.365, 2.667, 7.621], [10.324, 4.163, 12.089], [2.872, 7.248, 10.848], [6.63, 6.561, 7.252], [2.725, 1.775, 7.144], [2.504, 6.864, 6.85], [7.392, 6.573, 8.697], [5.395, 1.982, 17.186], [3.884, 5.839, 17.302], [7.072, 4.831, 14.072], [6.426, 0.661, 8.825], [5.466, 0.338, 10.069], [10.162, 2.55, 11.892], [10.016, 9.482, 6.814], [9.395, 3.806, 5.75], [9.149, 2.369, 10.705], [8.887, 4.752, 9.995], [3.435, 2.12, 10.481], [0.58, 0.2, 6.631], [9.736, 2.172, 13.404], [1.262, 1.297, 7.634], [8.175, 3.65, 8.063], [7.003, 2.709, 5.823], [6.653, 3.465, 10.264], [4.66, 5.146, 10.885], [0.353, 3.848, 6.474], [1.536, 0.612, 9.062], [5.041, 6.431, 7.541], [1.015, 1.703, 11.509], [3.737, 4.37, 6.704], [1.626, 7.99, 11.743], [5.783, 1.675, 6.133], [3.136, 2.977, 6.139], [6.118, 5.981, 14.678], [4.432, 2.27, 5.406], [9.877, 3.152, 16.329], [7.929, 3.869, 6.476], [3.172, 5.664, 10.507], [2.131, 1.102, 10.519], [6.676, 9.743, 8.09], [6.801, 7.912, 6.347], [5.627, 1.62, 7.767], [6.175, 0.134, 5.691], [4.978, 1.077, 12.606], [0.434, 5.36, 7.091], [0.163, 8.031, 6.397], [10.165, 8.422, 9.601], [0.653, 8.981, 10.776], [6.379, 4.135, 12.789], [3.074, 10.37, 11.051], [0.928, 6.899, 7.303], [2.892, 5.455, 8.881], [7.207, 5.324, 6.366], [4.419, 0.922, 11.174], [0.974, 5.234, 12.483], [2.242, 4.81, 11.531], [0.597, 6.736, 12.073], [8.21, 3.816, 17.331], [1.581, -0.397, 22.338], [10.325, 7.709, 24.348], [6.68, 9.844, 19.719], [7.215, 6.516, 18.886], [3.328, 1.02, 22.821], [6.964, 8.326, 16.42], [1.335, 3.106, 18.609], [6.829, -0.35, 24.293], [0.111, 3.47, 20.863], [10.326, 6.268, 22.824], [9.514, 0.136, 18.11], [6.837, 2.158, 20.754], [8.627, 3.295, 20.547], [5.076, 7.383, 22.534], [7.855, 4.721, 19.468], [1.703, 9.601, 20.23], [6.915, 2.276, 17.509], [5.077, 8.856, 23.923], [8.588, 4.855, 22.338], [3.327, -0.349, 24.294], [8.574, 7.381, 22.536], [1.553, 2.073, 20.278], [3.535, 8.762, 20.208], [1.552, 0.987, 16.249], [6.823, 7.709, 24.351], [5.077, 2.134, 22.531], [6.829, 4.899, 24.293], [5.077, 3.606, 23.922], [1.593, 4.919, 20.108], [4.506, 1.601, 18.549], [10.33, 4.9, 24.298], [3.327, 4.901, 24.296], [3.328, 7.711, 24.349], [8.588, -0.397, 22.338], [1.58, 4.853, 22.339], [10.329, -0.351, 24.296], [10.374, 7.19, 18.897], [8.54, 5.627, 14.013], [8.578, 2.132, 22.536], [3.099, 6.249, 20.478], [10.379, 0.814, 20.725], [3.026, 3.468, 20.626], [1.577, 7.381, 22.538], [6.49, 5.342, 17.259], [3.215, 7.242, 18.561], [3.326, 6.271, 22.823], [6.825, 6.27, 22.824], [1.578, 8.856, 23.924], [6.718, 6.929, 20.808], [8.482, 8.069, 18.96], [5.049, 0.608, 16.399], [5.082, -0.393, 22.338], [10.329, 2.459, 24.345], [8.578, 8.855, 23.923], [6.826, 2.46, 24.347], [1.58, 2.132, 22.534], [1.58, 3.605, 23.923], [8.841, 9.964, 19.775], [3.33, 2.459, 24.348], [10.374, 8.759, 20.36], [4.846, 2.654, 20.246], [6.826, 1.022, 22.822], [1.44, 5.946, 18.404], [7.598, 3.811, 15.271], [8.581, 3.605, 23.923], [5.471, 8.557, 20.64], [9.149, 2.657, 18.754], [0.21, 1.744, 17.517], [10.329, 1.018, 22.822], [5.078, 4.856, 22.337], [3.258, 0.951, 20.804], [4.725, 3.366, 16.598], [4.885, 8.675, 13.422], [7.624, 6.642, 15.774], [10.466, 6.147, 20.578], [9.81, 3.931, 14.389], [3.792, 8.945, 17.36], [10.298, 9.878, 14.094], [5.427, 7.628, 18.787], [3.679, 9.146, 8.367], [1.496, 8.399, 18.558], [5.122, 4.209, 19.06], [5.782, 9.332, 17.492], [8.898, 6.034, 17.446], [3.052, 0.292, 17.245], [1.697, 0.552, 18.837], [3.507, 3.09, 13.882]]}, "run_times": ["melt and quench of 2 cells with the learned potential PET-MAD, 64 runs (160 atoms): 2,066 to 4,854 s each on 4 vCPUs (AMD EPYC, Intel Xeon).", "r²SCAN relaxation, 127 runs (160 atoms): 124 to 1,353 s each on 16 vCPUs (AMD EPYC, Intel Xeon).", "HSE06 single point, 4 runs (160 atoms): 469 to 1,361 s each on 16 vCPUs (AMD EPYC, Intel Xeon)."]}